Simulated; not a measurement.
{"formula": "NbV5Mo6", "space_group": "Immm", "property": "electric field gradients and quadrupole couplings", "method": {"name": "r²SCAN", "program": "dft", "known_error": "In our tests on 74 crystals, 83 quadrupole couplings of various elements lay typically 10% from the measured ones, and within 25% four times in five, though small ones can be far off."}, "notes": ["The gradients are for atoms at rest. Vzz is the tensor's principal value of largest size. A coupling is the size of eQVzz/h, for the isotope's tabulated quadrupole moment Q (Stone, IAEA, INDC(NDS)-0833, 2021). A site's number counts its element's sites in the structure's order."], "caution": "Some of these results are doubtful; see the notes after them.", "structure": {"cell": {"a": 4.367, "b": 6.173, "c": 13.081}, "sites": [["Nb", "2a", 0, 0, 0], ["V", "2d", 0.5, 0, 0.5], ["V", "4i", 0, 0, 0.3332], ["V", "4j", 0.5, 0, 0.169], ["Mo", "4h", 0, 0.2442, 0.5], ["Mo", "8l", 0, 0.253, 0.169]], "relaxed_in": "r²SCAN", "starting_structure": "a calculated one from the Alexandria database"}, "values": {"sites": {"Nb": {"Vzz_1e21_V_per_m2": 0.82, "asymmetry": 0.9, "Vzz_axis": "along a", "isotope": "93Nb", "quadrupole_coupling_size_MHz": 6.33, "highest_NQR_line_MHz": 0.982}, "V1": {"Vzz_1e21_V_per_m2": 0.11, "asymmetry": 0.63, "isotope": "51V", "quadrupole_coupling_size_MHz": 0.143, "highest_NQR_line_MHz": 0.029}, "V2": {"Vzz_1e21_V_per_m2": 0.12, "asymmetry": 0.28, "isotope": "51V", "quadrupole_coupling_size_MHz": 0.15, "highest_NQR_line_MHz": 0.032}, "V3": {"Vzz_1e21_V_per_m2": null}, "Mo1": {"Vzz_1e21_V_per_m2": -1.38, "asymmetry": 0.95, "isotope": "95Mo", "quadrupole_coupling_size_MHz": 0.736, "highest_NQR_line_MHz": 0.196}, "Mo2": {"Vzz_1e21_V_per_m2": 1.69, "asymmetry": 0.02, "isotope": "95Mo", "quadrupole_coupling_size_MHz": 0.897, "highest_NQR_line_MHz": 0.269}}}, "ground_state": {"method": "r²SCAN", "program": "dft", "energy_above_hull_meV_per_atom": 19, "magnetic_order": "none"}, "notes_on_the_results": {"notes": ["In 10²¹ V/m², Vzz comes out as −0.02 (asymmetry 0.18) at V3. That isn't given as a value, since it changes much with the k-points.", "At Nb, a coarser mesh of k-points changes the gradient by 15%.", "By Löwdin's projections, Nb's d orbitals hold 4.43 electrons, and dxy + dx²−y² − (dxz + dyz)/2 − dz² is −0.01, with z along the axis of Vzz. These counts move charge from anions to cations, so they compare only between sites with like neighbours, and to about 0.03 electron. A positive imbalance makes Vzz more positive, but uneven p orbitals, which aren't counted, often outweigh it.", "At V1, V2, Mo1 and Mo2, a coarser mesh of k-points may change the gradient by up to a quarter, or by 0.04 × 10²¹ V/m² where it is small.", "Where the asymmetry is near 1, Vzz's sign and axis say little."]}, "run_times": {"this_property": ["r²SCAN single point with electric field gradients (12 atoms, 1,125 k-points): 17 s on 16 vCPUs (AMD EPYC).", "r²SCAN single point with electric field gradients (12 atoms, 480 k-points): 28 s on 4 vCPUs (AMD EPYC).", "r²SCAN single point (12 atoms, 480 k-points): 41 s on 4 vCPUs (AMD EPYC).", "Together these used 9.1 vCPU-minutes."]}}